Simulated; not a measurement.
{"material": "amorphous Ta₆₅Zn₃₅ oxide", "family": "optical oxide films and glasses", "design": {"base": "Ta", "second": "Zn", "second_percent": 35, "third": null, "third_percent": 0, "fourth": null, "fourth_percent": 0}, "nominal_atomic_percent": {"O": 66.39, "Ta": 21.85, "Zn": 11.76}, "method": "One cell of this glass, which learned potentials quenched from the melt and DFT then relaxed. One cell's values scatter about the glass's. Springs kept the hot anions from pairing. So fast a quench leaves more disorder than a real glass has, and the composition may really crystallise or unmix. VASP then calculated the cells in r²SCAN+rVV10 at one k-point, without spin. A cell counts as relaxed if no force is over 0.15 eV/Å. A learned potential proposes how the ions follow a strain or a field, and directions in which it slides are pinned. That can leave one cell's modulus a fifth too high. The moduli are Voigt's averages, an upper bound. Neighbours are counted within 1.32 times the cation's usual distance to its three nearest anions, and their means are over the cations. The mean bond length averages each kind of bond's median. The formation energy is from the elements' crystals and molecules, whose runs had their own cutoff and k-meshes, with no correction. The electrons' responses are plain r²SCAN's. The spectrum is of independent electrons on a finer mesh, with the empty bands raised by HSE06's shift. Tauc's line is fitted where α is 30,000 to 200,000 per cm, and no gap is given where it ends well below the cells' lowest transitions. The index is at 633 nm, from ε∞ in a finite field, with that spectrum's dispersion.", "check_against_measurements": {"summary": "Against measurements on dense films and bulk glasses of oxides and oxynitrides, this method's mean error, and its root-mean-square error in a change, were: density 1% low and 5% (45 cases); Young's modulus 18% low and 21% (29 cases); index 1% high and 3% (34 cases); dielectric constant κ 3% low and 37% (76 cases); Tauc gap 13% low and 23% (31 cases, and 1 with no value). Over amorphous materials of all sorts, they were 1% high and 2% for 50 bond lengths, and 1% high and 13% for 53 coordination numbers. No formation energy or thermal conductivity was compared.", "properties": {"density": {"bar": "met", "least_change_taken_as_resolved": "12%"}, "Young's modulus": {"bar": "missed, with an error in a change of 21% (23% among films), against a bar of 11% and 64% for predicting no change", "least_change_taken_as_resolved": "26%"}, "refractive index": {"bar": "missed, with an error in a change of 4.1% among films, against a bar of 3.5% and 19% for predicting no change", "least_change_taken_as_resolved": "7%"}, "dielectric constant κ": {"bar": "missed, with an error in a change of 37% (45% among films), against a bar of 15% and 90% for predicting no change", "least_change_taken_as_resolved": "57%"}, "Tauc gap": {"bar": "missed, with an error in a change of 23%, against a bar of 9% and 39% for predicting no change", "least_change_taken_as_resolved": "26%"}, "mean bond length": {"bar": "missed, with an error in a change of 2.7% among films, against a bar of 2% and 22% for predicting no change", "least_change_taken_as_resolved": "4%"}, "mean coordination number": {"bar": "missed, with an error in a change of 13% (15% among films), against a bar of 10% and 69% for predicting no change", "least_change_taken_as_resolved": "17%"}}}, "atoms_in_the_cell": {"O": 67, "Ta": 22, "Zn": 12}, "density_g_per_cm3": 7.2, "youngs_modulus_gpa": 87.859, "mean_coordination": 5.235, "mean_bond_length_angstrom": 1.971, "formation_energy_ev_per_atom": -2.668, "static_dielectric_constant": 16.571, "refractive_index": 2.055, "tauc_gap_ev": 4.652, "bulk_modulus_gpa": 66.255, "shear_modulus_gpa": 34.347, "electronic_dielectric_constant": 4.064, "hse06_gap_between_levels_at_gamma_ev": 4.432, "failures": [], "structure_from_the_learned_potential": {"cubic_cell_side_angstrom": 11.159, "positions_angstrom": {"O": [[3.061, 6.829, 9.184], [3.057, 0.688, 3.556], [5.864, 5.537, 7.152], [7.484, 6.593, 5.1], [0.974, 2.22, 4.07], [9.803, 8.653, 1.633], [2.046, 0.622, 10.084], [4.117, 7.114, 0.756], [0.859, 4.731, 10.098], [3.016, 6.079, 3.537], [10.584, 3.066, 11.086], [8.077, 3.894, 4.806], [10.787, 2.329, 6.281], [7.693, 8.664, 3.517], [5.609, 2.597, 5.155], [4.444, 10.154, 1.942], [5.741, 4.158, 0.07], [1.463, 1.819, 1.424], [9.939, 11.08, 7.674], [8.548, 0.896, 10.041], [4.618, 2.652, 8.29], [3.983, 10.118, 5.857], [7.552, 4.701, 1.836], [4.498, 8.205, 3.835], [1.236, 10.307, 1.642], [0.769, 8.048, 0.128], [5.464, 1.594, 1.935], [10.676, 11.125, 11.042], [5.555, 9.443, 10.745], [1.38, 4.622, 1.63], [0.093, 10.986, 4.626], [0.278, 9.647, 9.275], [2.203, 1.712, 7.262], [9.808, 5.211, 6.273], [8.779, 9.042, 10.155], [5.37, 8.277, 8.419], [3.163, 3.124, 4.825], [5.963, 6.522, 10.108], [8.659, 10.226, 5.424], [7.515, 3.099, 7.432], [8.233, 3.765, 10.554], [8.056, 7.827, 7.474], [1.955, 4.399, 7.049], [9.885, 7.752, 5.671], [8.596, 1.62, 5.511], [7.346, 10.564, 1.307], [9.443, 6.0, 3.485], [2.983, 9.252, 10.466], [2.245, 9.319, 4.031], [3.887, 3.383, 2.317], [6.219, 8.727, 5.951], [0.702, 4.601, 4.713], [3.067, 3.059, 10.654], [10.651, 6.494, 9.106], [9.338, 5.885, 0.144], [1.212, 6.967, 5.976], [3.724, 7.1, 6.102], [6.496, 0.008, 7.151], [4.922, 1.178, 10.707], [0.709, 7.271, 3.514], [8.074, 5.726, 9.124], [9.818, 3.626, 8.341], [10.156, 1.1, 2.357], [7.262, 7.226, 1.058], [5.765, 5.627, 3.62], [5.474, 0.275, 4.152], [4.055, 10.939, 8.391]], "Ta": [[5.219, 9.884, 7.225], [9.13, 3.427, 6.446], [8.017, 8.79, 1.718], [1.556, 3.031, 5.911], [3.318, 1.431, 8.765], [9.964, 0.353, 5.856], [4.027, 10.071, 3.901], [6.705, 6.721, 8.297], [10.871, 6.215, 4.752], [4.298, 7.885, 10.284], [0.704, 0.789, 2.923], [4.631, 2.843, 0.617], [2.522, 7.501, 4.631], [4.458, 2.01, 3.742], [8.04, 8.402, 5.449], [1.297, 3.362, 0.369], [7.381, 5.415, 0.057], [10.043, 4.666, 9.889], [9.697, 10.527, 9.536], [5.572, 10.894, 0.714], [7.671, 5.252, 3.649], [1.332, 10.163, 10.81]], "Zn": [[2.205, 4.329, 3.329], [2.625, 6.14, 7.392], [0.58, 8.474, 2.059], [7.93, 2.439, 9.163], [10.055, 7.68, 10.775], [5.422, 6.698, 5.293], [1.36, 6.653, 10.077], [6.758, 0.998, 5.511], [9.598, 1.499, 0.57], [4.606, 6.599, 2.469], [5.631, 3.527, 6.917], [9.871, 6.925, 7.484]]}}, "structure_relaxed_by_dft": {"cubic_cell_side_angstrom": 11.042, "positions_angstrom": {"O": [[3.065, 6.787, 9.112], [3.057, 0.678, 3.543], [5.863, 5.519, 7.016], [7.336, 6.629, 4.836], [1.058, 2.338, 3.935], [9.688, 8.484, 1.657], [1.938, 0.613, 9.958], [4.02, 7.003, 0.777], [0.853, 4.615, 9.909], [2.963, 5.872, 3.554], [10.42, 2.975, 10.965], [8.043, 3.898, 4.7], [10.724, 2.277, 6.204], [7.557, 8.75, 3.325], [5.669, 2.601, 5.066], [4.447, 10.096, 1.934], [5.611, 4.2, 0.091], [1.532, 1.761, 1.386], [9.751, 10.924, 7.648], [8.246, 0.797, 9.959], [4.643, 2.643, 8.199], [3.898, 10.06, 5.831], [7.55, 4.404, 1.753], [4.462, 8.056, 3.785], [1.179, 10.213, 1.613], [0.837, 7.93, 0.164], [5.465, 1.634, 1.916], [10.485, 0.008, 10.886], [5.694, 9.235, 10.797], [1.302, 4.571, 1.54], [0.23, 10.933, 4.639], [0.131, 9.419, 9.232], [2.174, 1.679, 7.244], [9.619, 5.265, 6.234], [8.547, 8.887, 10.318], [5.336, 8.247, 8.358], [3.224, 3.072, 4.899], [5.953, 6.51, 10.021], [8.574, 10.235, 5.256], [7.434, 3.106, 7.33], [8.105, 3.637, 10.363], [7.98, 7.82, 7.353], [1.976, 4.366, 7.066], [9.762, 7.779, 5.548], [8.563, 1.649, 5.442], [7.379, 10.615, 1.323], [9.378, 5.948, 3.377], [3.013, 9.241, 10.403], [2.241, 9.199, 3.923], [3.759, 3.331, 2.293], [6.179, 8.803, 5.856], [0.639, 4.554, 4.792], [3.027, 2.982, 10.442], [10.531, 6.43, 9.024], [9.252, 5.757, 0.178], [1.188, 6.937, 5.948], [3.717, 7.02, 6.047], [6.449, 0.118, 7.166], [4.892, 1.183, 10.579], [0.738, 7.15, 3.477], [8.008, 5.65, 9.04], [9.776, 3.56, 8.188], [10.066, 1.108, 2.359], [7.166, 6.964, 1.246], [5.669, 5.35, 3.536], [5.46, 0.275, 4.117], [4.029, 10.853, 8.4]], "Ta": [[5.165, 9.861, 7.191], [9.035, 3.415, 6.356], [7.911, 8.708, 1.498], [1.583, 3.029, 5.901], [3.296, 1.489, 8.745], [9.932, 0.376, 5.838], [4.033, 9.941, 3.877], [6.676, 6.706, 8.188], [10.697, 6.185, 4.735], [4.285, 7.826, 10.223], [0.744, 0.801, 2.898], [4.552, 2.832, 0.623], [2.512, 7.382, 4.556], [4.454, 2.017, 3.724], [7.911, 8.417, 5.22], [1.244, 3.273, 0.306], [7.305, 5.327, 0.045], [9.903, 4.562, 9.747], [9.448, 10.357, 9.489], [5.604, 10.83, 0.723], [7.606, 5.172, 3.469], [1.277, 10.028, 10.688]], "Zn": [[1.994, 4.175, 3.281], [2.581, 6.136, 7.335], [0.592, 8.381, 2.078], [7.599, 2.304, 9.029], [10.003, 7.533, 10.716], [5.352, 6.474, 5.197], [1.373, 6.514, 9.994], [6.775, 0.943, 5.431], [9.321, 1.476, 0.623], [4.521, 6.361, 2.428], [5.555, 3.533, 6.781], [9.809, 6.982, 7.397]]}}, "run_times": ["melt and quench on the learned potential PET-MAD-S 1.6 (with VASP's single points, to correct its pressure), 6 runs (99 to 101 atoms): 4,077 to 11,780 s each on 4 vCPUs (AMD EPYC, Intel Xeon).", "r²SCAN+rVV10 relaxation in VASP, 6 runs (99 to 101 atoms): 1,154 to 2,786 s each on 16 vCPUs (AMD EPYC, Intel Xeon).", "r²SCAN response to a field in VASP, 4 runs (101 atoms): 1,913 to 4,194 s each on 16 vCPUs (AMD EPYC).", "r²SCAN+rVV10 force constants in VASP, 4 runs (101 atoms): 928 to 1,808 s each on 16 vCPUs (AMD EPYC, Intel Xeon).", "r²SCAN+rVV10 elastic constants in VASP, 6 runs (99 to 101 atoms): 1,846 to 3,113 s each on 16 vCPUs (AMD EPYC, Intel Xeon).", "HSE06 levels in VASP, 4 runs (101 atoms): 197 to 700 s each on 16 vCPUs (AMD EPYC, Intel Xeon).", "r²SCAN optical spectrum in VASP, 4 runs (101 atoms): 632 to 1,400 s each on 16 vCPUs (AMD EPYC, Intel Xeon).", "r²SCAN response to a field in VASP (again, by damped steps, as the Born charges had missed their sum rule) (101 atoms): 3,759 s on 16 vCPUs (Intel Xeon)."]}